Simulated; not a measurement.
{"material": "ScSi on O-terminated diamond(001)", "family": "contacts to diamond", "design": {"semiconductor": "diamond", "face": "(001)", "contact": "ScSi", "termination": "O"}, "name": "ScSi on O-terminated diamond(001)", "semiconductor": "diamond", "semiconductor_face": "(001)", "contact": "ScSi", "contact_structure": "CrB type", "contact_space_group": "Cmcm", "spin": "none, so any magnetic order is left out", "terminating_element": "O", "segregated_element": null, "method": "Periodic cells of alternating semiconductor and contact, each with two interfaces and its own orientation of the contact, which takes the strain. The learned potential PET-MAD chose each cell's endings and arrangement. Our DFT code then relaxed all but the semiconductor's middle in r²SCAN (PAW, 480 eV). A barrier joins r²SCAN's Fermi level to the bulk's HSE06 band edges through the electrostatic potential in that middle, with spin–orbit coupling in the valence edge. It and the interface energy are means of the cell's two interfaces. The interface energy is against the bulk semiconductor and the strained contact, whose strain energy is the learned potential's, at the chemical potentials given, which are in the middle of any range that is left free, and against the pure element for any added atoms. That with no reservoir has each cell at the potentials that favour it least, of those that the two crystals allow. A relaxation has settled once its forces are under 0.12 eV/Å and the next step promises under 0.03 eV, or once they are under 0.35 eV/Å and two steps have gained under 0.03 eV.", "check_against_measurements": {"summary": "This method failed its comparison with measurements on such contacts. Against published hole barriers of 38 contacts on bare or terminated diamond, it was 0.62 eV off (root mean square), and 0.31 eV too high on average. The difference between two contacts or terminations was 0.66 eV off, which ties with the 0.67 eV of predicting none. Compounds and interface energies are unchecked. That comparison came before terminated faces were made to keep their order, and a rerun of most of those cases was no better. The calculated gap is 5.30 eV, against a measured 5.47 (as quoted by Baumann and Nemanich, Journal of Applied Physics 83, 2072, 1998). So these values are this method's, and aren't known to be a real contact's.", "properties": {}}, "notes": ["with one cell, the barrier is that of the arrangement found, and another search could give a different one", "the interface energy includes the added atoms' binding, against their own gas or crystal, so it can be negative", "every interface is clean and at 0 K; the search lets the outer 3 to 4 Å of each crystal mix, which for a reactive metal can take up most or all of the contact, as that may be only 11 Å thick", "the search is short and can miss the lowest arrangement, and the barriers have no image lowering or band bending", "the k-mesh is shifted to leave out the zone's centre, so states at a band's very edge aren't sampled; a negative barrier means that the Fermi level lies in the band, and its size is rough", "VASP supplied the band edges' small steps from the k-mesh to the true extrema, and the spin–orbit shift", "each face has one terminating atom for each of its outer atoms, and the search favoured arrangements that keep that layer on it under the contact"], "electron_barrier_eV": 3.24, "hole_barrier_eV": 2.05, "hse06_band_gap_eV": 5.3, "interface_energy_J_per_m2": -5.95, "interface_energy_with_no_reservoir_J_per_m2": -5.2, "values_are": "means over the cells", "cells_without_a_result": 0, "barrier_standard_error_eV": 0.52, "barrier_standard_error_is": "from the 0.52 eV by which such a contact's cells usually scatter", "chemical_potentials_against_the_elements_eV": {"C": 0.0, "Sc": -0.89, "Si": -0.89}, "cells": [{"contact_face": "(110)", "contact_strains_percent": [3.1, -5.6], "area_angstrom2": 38.0, "formula": "C114O12Sc16Si12", "electron_barrier_eV": 3.24, "hole_barrier_eV": 2.05, "interface_energy_J_per_m2": -5.95, "k_mesh": [6, 4, 1], "largest_force_eV_per_angstrom": 0.3, "relaxation_settled": true, "thickest_mixed_layer_angstrom": 0.0, "contact_atoms": 28, "contact_atoms_over_3.6_angstrom_from_the_semiconductors": 20, "structure_from_the_learned_potential": {"lattice_angstrom": [[5.035, 0.0, 0.0], [0.0, 7.553, 0.0], [-2.631, -1.896, 32.405]], "species": ["Si", "Si", "Si", "Si", "Sc", "Sc", "Sc", "Sc", "O", "O", "O", "O", "O", "O", "C", "C", "C", "C", "C", "C", "C", "C", "C", "C", "C", "C", "C", "C", "C", "C", "C", "C", "C", "C", "C", "C", "C", "C", "C", "C", "C", "C", "C", "C", "C", "C", "C", "C", "C", "C", "C", "C", "C", "C", "C", "C", "C", "C", "C", "C", "C", "C", "C", "C", "C", "C", "C", "C", "C", "C", "C", "C", "C", "C", "C", "C", "C", "C", "C", "C", "C", "C", "C", "C", "C", "C", "C", "C", "C", "C", "C", "C", "C", "C", "C", "C", "C", "C", "C", "C", "C", "C", "C", "C", "C", "C", "C", "C", "C", "C", "C", "C", "C", "C", "C", "C", "C", "C", "C", "C", "C", "C", "C", "C", "C", "C", "C", "C", "O", "O", "O", "O", "O", "O", "Sc", "Sc", "Sc", "Sc", "Si", "Si", "Si", "Si", "Sc", "Sc", "Sc", "Sc", "Si", "Si", "Si", "Si", "Sc", "Sc", "Sc", "Sc"], "cartesian_positions_angstrom": [[1.515, 6.862, -13.567], [1.516, 3.207, -13.567], [-0.004, 1.258, -13.373], [5.053, 5.036, -13.104], [2.574, 1.258, -11.96], [0.042, 7.265, -11.207], [0.043, 2.804, -11.207], [2.525, 5.038, -11.192], [3.863, 1.258, -10.248], [1.224, 1.257, -10.24], [3.758, 6.264, -10.113], [3.767, 3.814, -10.112], [1.313, 6.257, -10.081], [1.314, 3.816, -10.084], [4.225, 1.26, -8.875], [0.84, 1.257, -8.872], [4.206, 6.279, -8.81], [4.209, 3.794, -8.807], [0.837, 6.276, -8.797], [0.841, 3.794, -8.8], [3.858, 0.003, -8.038], [3.855, 2.515, -8.034], [1.181, 7.555, -8.024], [1.183, 2.515, -8.029], [3.856, 5.037, -7.985], [1.179, 5.035, -7.978], [2.518, 2.512, -7.207], [2.521, -0.0, -7.208], [2.517, 5.032, -7.176], [-0.004, 0.006, -7.048], [5.037, 2.507, -7.049], [0.002, 5.036, -7.015], [2.516, 1.254, -6.283], [2.522, 3.77, -6.273], [2.517, 6.296, -6.272], [-0.002, 6.301, -6.176], [-0.002, 3.77, -6.178], [5.031, 1.256, -6.187], [1.273, 6.305, -5.338], [3.764, 3.768, -5.338], [3.761, 6.295, -5.339], [1.27, 1.262, -5.347], [1.274, 3.776, -5.341], [3.76, 1.256, -5.342], [1.27, 2.52, -4.451], [1.269, 5.04, -4.451], [1.27, 7.559, -4.45], [3.767, 5.034, -4.45], [3.765, 7.547, -4.45], [3.765, 2.516, -4.449], [2.518, 0.0, -3.561], [2.518, 2.518, -3.561], [2.518, 5.036, -3.561], [0.0, 0.0, -3.561], [0.0, 2.518, -3.561], [0.0, 5.036, -3.561], [2.518, 1.259, -2.67], [2.518, 3.777, -2.67], [2.518, 6.294, -2.67], [0.0, 1.259, -2.67], [0.0, 3.777, -2.67], [5.036, 6.294, -2.67], [3.777, 6.294, -1.78], [3.777, 1.259, -1.78], [3.777, 3.777, -1.78], [1.259, 6.294, -1.78], [1.259, 1.259, -1.78], [1.259, 3.777, -1.78], [3.777, 7.553, -0.89], [3.777, 2.518, -0.89], [3.777, 5.036, -0.89], [1.259, 7.553, -0.89], [1.259, 2.518, -0.89], [1.259, 5.036, -0.89], [0.0, 5.036, 0.0], [0.0, 0.0, 0.0], [0.0, 2.518, 0.0], [2.518, 5.036, 0.0], [2.518, 0.0, 0.0], [2.518, 2.518, 0.0], [0.0, 6.294, 0.89], [0.0, 1.259, 0.89], [0.0, 3.777, 0.89], [2.518, 6.294, 0.89], [2.518, 1.259, 0.89], [2.518, 3.777, 0.89], [1.259, 3.777, 1.78], [1.259, 6.294, 1.78], [1.259, 1.259, 1.78], [3.777, 3.777, 1.78], [3.777, 6.294, 1.78], [3.777, 1.259, 1.78], [1.259, 5.036, 2.67], [1.259, 7.553, 2.67], [1.259, 2.518, 2.67], [3.777, 5.036, 2.67], [3.777, 7.553, 2.67], [3.777, 2.518, 2.67], [2.518, 2.518, 3.561], [2.518, 5.036, 3.561], [2.518, 0.0, 3.561], [5.036, 2.518, 3.561], [5.036, 5.036, 3.561], [5.036, 0.0, 3.561], [2.519, 1.257, 4.384], [0.002, 1.26, 4.393], [2.517, 3.784, 4.481], [-0.003, 3.778, 4.482], [2.512, 6.291, 4.483], [5.03, 6.293, 4.49], [3.776, 1.256, 5.227], [1.261, 1.254, 5.241], [3.771, 3.746, 5.386], [1.258, 6.317, 5.399], [1.26, 3.749, 5.39], [3.766, 6.32, 5.393], [3.767, 2.425, 6.185], [3.775, 0.093, 6.192], [1.25, 2.428, 6.212], [1.262, 0.088, 6.217], [1.254, 5.031, 6.382], [3.773, 5.032, 6.384], [5.028, 0.45, 7.002], [5.015, 2.058, 6.999], [2.521, 2.071, 7.016], [2.529, 0.45, 7.016], [2.517, 5.03, 7.166], [5.026, 5.036, 7.169], [4.975, 2.448, 8.309], [4.976, 0.058, 8.31], [2.589, 2.466, 8.328], [2.586, 0.045, 8.326], [2.505, 5.028, 8.509], [5.025, 5.03, 8.513], [1.251, 3.449, 9.348], [1.252, 6.61, 9.348], [3.797, 1.256, 9.574], [3.755, 5.028, 10.264], [1.316, 1.252, 11.294], [1.308, 5.027, 11.541], [4.866, 3.071, 11.785], [4.863, 6.988, 11.783], [2.475, 3.09, 12.994], [2.474, 6.963, 12.999], [-0.048, 5.034, 13.917], [-0.012, 1.246, 13.911], [2.577, 5.028, 15.04], [2.595, 1.25, 15.055], [1.138, 3.142, 15.532], [1.157, 6.916, 15.551], [3.749, 3.141, 16.684], [3.781, 6.911, 16.672], [1.262, 4.971, 17.587], [1.264, 1.309, 17.59]]}, "structure_relaxed_in_r2scan": {"lattice_angstrom": [[5.035, 0.0, 0.0], [0.0, 7.553, 0.0], [-2.521, -1.879, 32.494]], "species": ["Si", "Si", "Si", "Si", "Sc", "Sc", "Sc", "Sc", "O", "O", "O", "O", "O", "O", "C", "C", "C", "C", "C", "C", "C", "C", "C", "C", "C", "C", "C", "C", "C", "C", "C", "C", "C", "C", "C", "C", "C", "C", "C", "C", "C", "C", "C", "C", "C", "C", "C", "C", "C", "C", "C", "C", "C", "C", "C", "C", "C", "C", "C", "C", "C", "C", "C", "C", "C", "C", "C", "C", "C", "C", "C", "C", "C", "C", "C", "C", "C", "C", "C", "C", "C", "C", "C", "C", "C", "C", "C", "C", "C", "C", "C", "C", "C", "C", "C", "C", "C", "C", "C", "C", "C", "C", "C", "C", "C", "C", "C", "C", "C", "C", "C", "C", "C", "C", "C", "C", "C", "C", "C", "C", "C", "C", "C", "C", "C", "C", "C", "C", "O", "O", "O", "O", "O", "O", "Sc", "Sc", "Sc", "Sc", "Si", "Si", "Si", "Si", "Sc", "Sc", "Sc", "Sc", "Si", "Si", "Si", "Si", "Sc", "Sc", "Sc", "Sc"], "cartesian_positions_angstrom": [[1.477, 6.882, -13.61], [1.48, 3.183, -13.615], [-0.071, 1.256, -13.362], [4.995, 5.032, -13.103], [2.55, 1.256, -11.993], [0.03, 7.265, -11.224], [0.031, 2.803, -11.226], [2.525, 5.033, -11.224], [3.851, 1.257, -10.247], [1.217, 1.257, -10.236], [3.756, 6.254, -10.117], [3.759, 3.814, -10.115], [1.307, 6.248, -10.096], [1.309, 3.817, -10.097], [4.208, 1.253, -8.885], [0.842, 1.258, -8.879], [4.204, 6.274, -8.82], [4.21, 3.795, -8.819], [0.838, 6.277, -8.81], [0.844, 3.787, -8.811], [3.854, -0.002, -8.037], [3.858, 2.512, -8.042], [1.188, 7.557, -8.031], [1.192, 2.509, -8.028], [3.855, 5.034, -7.99], [1.178, 5.032, -7.987], [2.527, 2.516, -7.215], [2.522, 0.001, -7.214], [2.516, 5.032, -7.188], [0.002, 0.004, -7.051], [5.038, 2.508, -7.051], [-0.001, 5.031, -7.018], [2.517, 1.259, -6.291], [2.518, 3.771, -6.276], [2.519, 6.296, -6.28], [-0.005, 6.296, -6.18], [-0.002, 3.767, -6.178], [5.038, 1.256, -6.19], [1.27, 6.297, -5.344], [3.762, 3.771, -5.337], [3.762, 6.302, -5.337], [1.274, 1.253, -5.343], [1.27, 3.771, -5.338], [3.763, 1.261, -5.349], [1.271, 2.513, -4.452], [1.27, 5.036, -4.453], [1.271, 7.548, -4.45], [3.765, 5.036, -4.452], [3.764, 7.56, -4.452], [3.764, 2.514, -4.45], [2.518, 0.0, -3.561], [2.518, 2.518, -3.561], [2.518, 5.036, -3.561], [0.0, 0.0, -3.561], [0.0, 2.518, -3.561], [0.0, 5.036, -3.561], [2.518, 1.259, -2.67], [2.518, 3.777, -2.67], [2.518, 6.294, -2.67], [0.0, 1.259, -2.67], [0.0, 3.777, -2.67], [5.036, 6.294, -2.67], [3.777, 6.294, -1.78], [3.777, 1.259, -1.78], [3.777, 3.777, -1.78], [1.259, 6.294, -1.78], [1.259, 1.259, -1.78], [1.259, 3.777, -1.78], [3.777, 7.553, -0.89], [3.777, 2.518, -0.89], [3.777, 5.036, -0.89], [1.259, 7.553, -0.89], [1.259, 2.518, -0.89], [1.259, 5.036, -0.89], [0.0, 5.036, 0.0], [0.0, 0.0, 0.0], [0.0, 2.518, 0.0], [2.518, 5.036, 0.0], [2.518, 0.0, 0.0], [2.518, 2.518, 0.0], [0.0, 6.294, 0.89], [0.0, 1.259, 0.89], [0.0, 3.777, 0.89], [2.518, 6.294, 0.89], [2.518, 1.259, 0.89], [2.518, 3.777, 0.89], [1.259, 3.777, 1.78], [1.259, 6.294, 1.78], [1.259, 1.259, 1.78], [3.777, 3.777, 1.78], [3.777, 6.294, 1.78], [3.777, 1.259, 1.78], [1.259, 5.036, 2.67], [1.259, 7.553, 2.67], [1.259, 2.518, 2.67], [3.777, 5.036, 2.67], [3.777, 7.553, 2.67], [3.777, 2.518, 2.67], [2.518, 2.518, 3.561], [2.518, 5.036, 3.561], [2.518, 0.0, 3.561], [5.036, 2.518, 3.561], [5.036, 5.036, 3.561], [5.036, 0.0, 3.561], [2.512, 1.259, 4.39], [-0.002, 1.259, 4.391], [2.517, 3.777, 4.485], [0.0, 3.778, 4.487], [2.513, 6.294, 4.483], [5.031, 6.293, 4.487], [3.772, 1.258, 5.225], [1.256, 1.26, 5.238], [3.775, 3.759, 5.39], [1.256, 6.318, 5.394], [1.26, 3.757, 5.397], [3.77, 6.317, 5.387], [3.775, 2.432, 6.19], [3.77, 0.086, 6.191], [1.26, 2.434, 6.211], [1.253, 0.085, 6.209], [1.25, 5.039, 6.363], [3.768, 5.039, 6.363], [5.021, 0.445, 7.007], [5.026, 2.077, 7.01], [2.528, 2.076, 7.017], [2.52, 0.441, 7.014], [2.514, 5.039, 7.136], [5.02, 5.039, 7.136], [4.974, 2.457, 8.323], [4.973, 0.067, 8.32], [2.574, 2.463, 8.332], [2.572, 0.063, 8.33], [2.49, 5.039, 8.497], [5.046, 5.037, 8.492], [1.245, 3.455, 9.363], [1.245, 6.621, 9.36], [3.781, 1.261, 9.618], [3.763, 5.036, 10.21], [1.332, 1.261, 11.312], [1.336, 5.038, 11.537], [4.857, 3.11, 11.823], [4.86, 6.965, 11.818], [2.474, 3.121, 13.017], [2.477, 6.957, 13.017], [0.013, 5.046, 13.972], [0.039, 1.255, 13.957], [2.625, 5.038, 15.071], [2.645, 1.264, 15.07], [1.162, 3.151, 15.618], [1.183, 6.928, 15.619], [3.772, 3.156, 16.736], [3.793, 6.924, 16.719], [1.331, 5.005, 17.673], [1.334, 1.299, 17.672]]}}], "notes_on_the_results": {"notes": ["the search could add or remove atoms at the chemical potentials given, as if from a reservoir, and the interface energy includes what that gained; had the two crystals been their only source, with pure elements left over, the same cells would give −5.20 J/m², or less if those elements reacted in turn"]}, "run_times": ["structure search with the learned potential PET-MAD, 4 runs (154 to 238 atoms): 1,240 to 1,935 s each on 16 vCPUs (AMD EPYC).", "r²SCAN relaxation in our DFT code (154 atoms): 179 s on 16 vCPUs (AMD EPYC).", "r²SCAN single point in our DFT code (154 atoms): 354 s on 16 vCPUs (Intel Xeon)."]}